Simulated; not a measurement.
{"formula": "Cs4HF3", "space_group": "Pm-3m", "property": "orbital make-up of the electronic states", "method": {"name": "r²SCAN+rVV10, with Löwdin's projections of the states", "program": "our DFT code", "known_error": "In our tests on 61 crystals, our DFT code and VASP agreed within 0.05 eV on a centre and 1 point on a share nine times in ten, but another choice of orbitals often changes a share by 10 to 60% of itself, and typically moves a centre by 0.1 eV, or by 0.3 for an early metal's d and 0.7 for a metal's p."}, "notes": ["Our DFT code projects the states on free atoms' orbitals, made orthogonal by Löwdin's method, and our own script averages over energy, so counts and shares are approximate.", "A shell's centre is the mean energy of the middle 80% of its filled states, over all its element's atoms, and its marks are the means around their 10% and 90% points. Its count includes its share of the bonds, so a formally empty shell has one too.", "What a shell has below the lowest energy that is counted, as in the 2s bands of N, O and F, is left out, so its count can be short.", "Energies are from the valence-band top, and states are counted down to −12 eV, or −17 for Cs 5p. A shell may have gaps between its marks, so its centre is a mean and needn't be a level. Weight in a distant band can pull a mark far out, and the centre too.", "The shares of the highest filled and the lowest empty state are means over any states that are degenerate with them. Those within 0.3 eV can differ, since a flatter band nearby can outweigh that state.", "The empty d shell of Cs isn't projected on, so the other atoms' shares take in part of that weight.", "These states are calculated without spin–orbit coupling, which would split Cs 5p.", "The remaining notes are on the crystal's structure and ground state.", "The gap in r²SCAN+rVV10 is typically 20 to 30% too narrow, by our tests."], "caution": "Some of these results are doubtful; see the notes after them.", "values": {"filled_shells": {"Cs 5p": {"electrons_per_atom": 5.9, "centre_eV": -8.57, "lower_mark_eV": -9.1, "upper_mark_eV": -8.0}, "H 1s": {"electrons_per_atom": 1.6, "centre_eV": -0.94, "lower_mark_eV": -2.5, "upper_mark_eV": -0.4}, "F 2p": {"electrons_per_atom": 5.8, "centre_eV": -3.67, "lower_mark_eV": -4.2, "upper_mark_eV": -3.4}}, "shares_within_0.3_eV_of_the_valence_band_top_percent": {"H 1s": 85, "the rest": 15}, "shares_within_0.3_eV_of_the_conduction_band_bottom_percent": {"the rest": 99}, "shares_of_the_highest_filled_state_percent": {"H 1s": 91, "the rest": 9}, "shares_of_the_lowest_empty_state_percent": {"the rest": 100}}, "structure": {"cell": {"a": 5.998}, "sites": [["Cs", "1a", 0, 0, 0], ["Cs", "3c", 0, 0.5, 0.5], ["H", "1b", 0.5, 0.5, 0.5], ["F", "3d", 0.5, 0, 0]], "relaxed_in": "r²SCAN+rVV10", "starting_structure": "a calculated one from the Alexandria database"}, "ground_state": {"method": "r²SCAN+rVV10", "program": "our DFT code", "energy_above_hull_meV_per_atom": 7, "magnetic_order": "none"}, "notes_on_the_results": {"notes": ["The highest energy at which Cs 5p holds most of the states is −8.09 eV, and the next band begins 4.05 eV above that.", "The rest of the states lies in shells that aren't named, such as most elements' outer s, or in no orbital, as between the atoms. At the conduction-band bottom it is so large that the named shells are a poor description. Most metals' empty p shells aren't projected on, so their neighbours' counts and shares take in part of that weight."]}, "run_times": {"this_property": ["Our DFT code, r²SCAN+rVV10 single point with density of states (8 atoms, 5×5×5 k-mesh, 10×10×10 k-mesh for the density of states): 6 s on 16 vCPUs (Intel Xeon)."]}}